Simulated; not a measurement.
{"material": "amorphous SiO₂/largely crystalline HfO₂ with an oxide layer of Sm, at 10.9×10¹⁴ cations/cm²", "family": "thinner and thicker dipole layers between amorphous silica and largely crystalline hafnia", "design": {"dopant": "Sm", "codopant": null, "share": 50, "cations": 12}, "added_cations_1e14_per_cm2": {"Sm": 10.88}, "method": "Learned potentials made this structure. NEP89 quenched the two films, and PET-MAD relaxed them, and then, with every mass set to 25 u, melted the middle of the stack at 5000 K, held it at 3200 K for 4.5 ps, cooled it to 1400 K in 9 ps and then to 100 K, and relaxed it. r²SCAN in our DFT code at 500 eV (PAW, Γ point, dipole correction) then relaxed it for up to 12 steps, towards 0.12 eV/Å. Atoms tagged 0 stayed where the potentials put them, and those tagged 2 moved as one body. The undoped stacks' and crystalline oxides' values were calculated beforehand in our DFT code, with the same PAW files. A threshold shift is the vacuum step of a blank, which is the same stack with a layer of HfO₂, less this stack's. The learned potential is poor for open 4f shells, so it melted Y in place of Sm, and only the DFT relaxation tells the two apart. There Sm is trivalent, with its 4f electrons held in the core, so their levels are left out of the gap. The blank's layer has as many cations as this one. What HSE06 adds to the blank is taken from a blank with eight. No cell was tested for whether bonds still join the silica to the hafnia.", "check_against_measurements": "At this dose the method failed its check. With La, Al and Y, mean shifts from the blank were 0.37 V off, where predicting no shift gives 0.29, though the three came out in the measured order. From the stack with no layer, which wasn't the check's zero, they were 0.20 V off. The measured values were interpolated or scaled from other doses, and the other elements and quantities are unchecked at this one. No measured shift was compared for Sm.", "limits": "There is no silicon channel, gate metal or fixed charge, and the layer was put at the interface by hand. The potentials have no explicit long-range electrostatics. PET-MAD's energies favour large dipoles more than r²SCAN's do, so it probably exaggerates differences between layers. The slab's free faces can set its gap. The melt's height is fixed by an assumed volume for each oxide, which the added thickness mostly repeats.", "note": "This is one small glass. Its step scatters from glass to glass by 0.6 to 1.2 V, depending on the layer, so only the mean of many is a prediction. A state's shares are as our DFT code divides it among the atoms, and another division would give other shares.", "caution": "Some of these results are doubtful; see the notes after them.", "zero_of_the_shifts": "The blank only adds HfO₂ to HfO₂, which should shift nothing, yet its vacuum step lies 0.41 ± 0.05 V from that of the stack with no layer, for an unknown cause. So the zero of these shifts is unsure by about that much, and those from the blank were mostly more negative than the measured ones.", "threshold_shift_of_all_cells_V": {"mean": -0.687, "standard_error": 0.083, "cells": 125, "mean_from_the_stack_with_no_layer": -0.275}, "r2SCAN": {"vacuum_step_hafnia_less_silica_eV": -2.654, "slab_gap_eV": 3.485, "highest_filled_state_shares": {"O": 0.95, "Si": 0.03, "Hf": 0.0, "Sm": 0.02}, "lowest_empty_state_shares": {"O": 0.4, "Si": 0.0, "Hf": 0.6, "Sm": 0.0}, "threshold_shift_V": 0.861, "largest_force_left_eV_per_angstrom": 0.102, "dopants": {"Sm": {"effective_coordination_number": 5.46, "oxygen_bond_angstrom": 2.324, "share_of_its_oxygens_on_Si": 0.46, "share_of_its_oxygens_on_Hf": 0.46}}, "Si_O_Si_bridges": 39, "oxygens_on_one_Si": 18, "O_O_bonds": 0}, "structure_from_the_learned_potentials": {"cell_angstrom": [10.5, 10.5, 30.0], "elements": "O O O O O O Si Si Si O O O Si O Si Si Si Si O O O O O Si O O O Si O O Si O O O Si O O O Si O O Si O O O O O Si Si O Si O O O O O Si O O Si O Si O Si Si Si O O Si O O O O Hf Hf O Hf Hf O O Hf O O O Hf O O O O O O O Hf O Hf O O O O O Hf Hf O O O Hf Hf Hf O Hf O Hf O O O Hf O Hf O O O O O Hf O O O O O Hf O O Hf O Hf O O O Hf O O Hf Hf O O O O Sm O O Sm O Sm Sm Sm Sm Sm O O O Sm O Sm O O O O O Sm O Sm O Sm O", "tags": "110011000000110100011000011101011011011011000001000010111000010101010111122221121222212121222121212221222112111121121212212111122212111111112212111111111111111111111111111111", "positions_angstrom": [[9.33, 1.203, 17.612], [4.046, 7.948, 10.435], [2.245, 6.961, 5.851], [9.739, 0.756, 5.064], [1.896, 1.256, 11.146], [5.753, 0.057, 10.516], [4.377, 3.445, 6.632], [8.325, 4.834, 6.413], [2.793, 5.748, 6.779], [3.972, 4.904, 6.0], [1.731, 2.239, 8.702], [9.006, 8.667, 5.392], [2.129, 5.186, 14.731], [3.536, 4.72, 15.431], [6.05, 4.673, 8.64], [9.367, 9.691, 12.784], [5.438, 9.182, 6.468], [8.047, 7.608, 6.189], [8.058, 1.578, 6.835], [3.161, 5.551, 10.596], [2.017, 6.756, 15.214], [2.16, 9.079, 7.601], [0.265, 2.458, 6.641], [9.608, 6.411, 8.423], [4.755, 3.789, 8.192], [7.198, 4.027, 9.643], [6.029, 8.502, 12.256], [3.795, 9.978, 14.346], [3.973, 8.956, 5.793], [6.617, 4.532, 14.168], [6.451, 1.424, 6.713], [5.351, 0.174, 14.285], [5.414, 1.654, 16.634], [10.213, 9.863, 7.271], [8.287, 4.685, 10.691], [9.249, 8.467, 11.765], [1.187, 9.284, 5.194], [5.51, 6.015, 9.364], [3.525, 5.349, 12.164], [9.506, 5.06, 7.525], [9.138, 5.905, 9.931], [6.198, 0.653, 15.601], [5.422, 9.258, 8.112], [1.712, 4.614, 7.251], [3.032, 2.526, 6.518], [6.487, 8.022, 6.062], [5.645, 2.652, 6.0], [3.983, 6.548, 9.577], [9.346, 2.083, 5.975], [3.34, 6.514, 8.092], [2.411, 8.58, 6.066], [6.914, 4.845, 7.259], [6.772, 2.634, 12.471], [8.411, 7.38, 7.798], [0.947, 10.022, 9.463], [3.83, 8.974, 15.592], [2.012, 0.849, 9.609], [0.404, 7.352, 8.195], [8.251, 6.157, 5.476], [1.647, 2.975, 7.273], [6.047, 0.08, 5.909], [4.478, 8.177, 12.012], [5.942, 1.275, 8.246], [6.224, 4.132, 12.641], [10.173, 9.781, 5.65], [5.117, 0.105, 9.058], [8.738, 3.546, 5.491], [3.524, 0.407, 9.153], [0.667, 8.96, 8.215], [4.184, 6.728, 12.746], [9.195, 3.849, 11.696], [2.267, 4.969, 13.102], [3.866, 1.446, 19.498], [2.109, 4.543, 23.403], [9.106, 4.536, 23.41], [0.358, 0.401, 23.112], [0.363, 7.126, 24.505], [7.385, 8.083, 20.818], [4.113, 9.384, 19.146], [7.361, 5.652, 23.125], [7.339, 5.36, 15.86], [7.361, 0.403, 23.119], [5.612, 5.982, 24.936], [0.342, 3.123, 22.921], [3.859, 1.873, 24.504], [5.657, 1.713, 21.226], [2.108, 0.733, 24.922], [2.27, 6.926, 20.833], [5.606, 3.171, 24.889], [10.231, 3.862, 19.006], [2.118, 8.426, 24.868], [3.877, 8.375, 22.916], [0.354, 1.874, 24.504], [0.473, 6.5, 19.172], [3.868, 7.128, 24.504], [1.943, 4.503, 17.615], [9.113, 8.423, 24.882], [3.895, 6.534, 18.584], [2.114, 5.986, 24.928], [2.101, 3.173, 24.871], [5.613, 9.788, 23.4], [0.452, 8.111, 20.715], [9.109, 0.728, 24.929], [3.862, 0.403, 23.11], [5.618, 8.424, 24.879], [7.369, 2.872, 20.862], [5.586, 0.252, 19.743], [5.612, 4.537, 23.412], [9.139, 7.009, 20.854], [4.035, 2.923, 20.843], [5.621, 4.287, 21.188], [5.671, 5.442, 19.33], [5.604, 0.728, 24.927], [9.034, 1.741, 21.015], [2.143, 9.463, 21.213], [7.357, 1.874, 24.512], [7.388, 9.442, 19.288], [9.108, 9.787, 23.402], [8.084, 9.41, 13.82], [9.116, 5.981, 24.933], [3.867, 3.124, 22.923], [6.208, 7.025, 16.201], [3.865, 5.65, 23.12], [9.295, 0.324, 19.537], [9.56, 8.654, 16.539], [7.413, 4.142, 19.272], [9.063, 4.321, 21.277], [9.1, 3.171, 24.887], [7.355, 3.121, 22.926], [2.111, 9.792, 23.396], [9.122, 9.513, 21.25], [0.359, 5.649, 23.119], [3.835, 8.184, 20.771], [0.688, 1.338, 19.858], [0.165, 3.003, 20.774], [2.084, 3.973, 20.99], [0.243, 9.374, 19.162], [5.499, 6.965, 20.81], [2.246, 5.43, 19.286], [5.644, 9.502, 21.299], [0.357, 8.374, 22.919], [7.365, 7.128, 24.511], [9.104, 5.572, 19.341], [7.367, 8.372, 22.921], [8.821, 6.058, 17.321], [0.17, 9.744, 13.753], [7.117, 5.321, 11.793], [7.623, 8.201, 17.384], [7.282, 6.758, 19.158], [5.938, 4.511, 17.265], [7.766, 7.335, 12.802], [7.481, 1.494, 15.029], [6.696, 0.367, 12.328], [1.217, 1.07, 13.123], [3.754, 3.196, 17.06], [2.17, 0.191, 18.754], [4.019, 6.963, 16.283], [2.809, 0.715, 14.439], [4.669, 4.211, 12.275], [4.05, 4.087, 19.212], [10.354, 6.778, 15.853], [8.624, 6.403, 14.604], [7.375, 2.59, 17.404], [0.704, 4.563, 15.177], [8.601, 3.736, 16.051], [6.938, 10.037, 16.487], [2.092, 1.741, 17.242], [3.622, 9.29, 12.846], [9.254, 0.039, 15.56], [9.026, 0.74, 12.341], [8.739, 2.952, 13.717], [10.356, 1.886, 14.754], [0.323, 3.019, 16.814], [7.201, 1.457, 19.28]]}, "structure_after_r2SCAN": {"cell_angstrom": [10.5, 10.5, 30.0], "elements": "O O O O O O Si Si Si O O O Si O Si Si Si Si O O O O O Si O O O Si O O Si O O O Si O O O Si O O Si O O O O O Si Si O Si O O O O O Si O O Si O Si O Si Si Si O O Si O O O O Hf Hf O Hf Hf O O Hf O O O Hf O O O O O O O Hf O Hf O O O O O Hf Hf O O O Hf Hf Hf O Hf O Hf O O O Hf O Hf O O O O O Hf O O O O O Hf O O Hf O Hf O O O Hf O O Hf Hf O O O O Sm O O Sm O Sm Sm Sm Sm Sm O O O Sm O Sm O O O O O Sm O Sm O Sm O", "tags": "110011000000110100011000011101011011011011000001000010111000010101010111122221121222212121222121212221222112111121121212212111122212111111112212111111111111111111111111111111", "positions_angstrom": [[9.565, 1.101, 17.501], [4.037, 7.868, 10.447], [2.245, 6.961, 5.851], [9.739, 0.756, 5.064], [2.08, 1.244, 11.08], [5.671, -0.003, 10.507], [4.377, 3.445, 6.632], [8.325, 4.834, 6.413], [2.793, 5.748, 6.779], [3.972, 4.904, 6.0], [1.731, 2.239, 8.702], [9.006, 8.667, 5.392], [2.278, 4.851, 14.355], [3.622, 4.223, 15.021], [6.05, 4.673, 8.64], [9.697, 9.664, 12.454], [5.438, 9.182, 6.468], [8.047, 7.608, 6.189], [8.058, 1.578, 6.835], [3.231, 5.398, 10.407], [2.283, 6.421, 14.799], [2.16, 9.079, 7.601], [0.265, 2.458, 6.641], [9.608, 6.411, 8.423], [4.755, 3.789, 8.192], [7.2, 3.933, 9.561], [6.172, 8.245, 12.116], [4.048, 9.589, 14.446], [3.973, 8.956, 5.793], [6.483, 4.404, 14.088], [6.451, 1.424, 6.713], [5.639, -0.358, 14.276], [5.622, 1.38, 16.423], [10.213, 9.863, 7.271], [8.351, 4.527, 10.544], [9.518, 8.58, 11.301], [1.187, 9.284, 5.194], [5.578, 6.033, 9.364], [3.669, 5.076, 11.915], [9.506, 5.06, 7.525], [9.074, 5.926, 9.936], [6.472, 0.391, 15.446], [5.422, 9.258, 8.112], [1.712, 4.614, 7.251], [3.032, 2.526, 6.518], [6.487, 8.022, 6.062], [5.645, 2.652, 6.0], [4.023, 6.519, 9.529], [9.346, 2.083, 5.975], [3.34, 6.514, 8.092], [2.411, 8.58, 6.066], [6.914, 4.845, 7.259], [6.959, 2.487, 12.388], [8.411, 7.38, 7.798], [0.961, 10.036, 9.453], [3.932, 8.591, 15.686], [2.046, 0.838, 9.542], [0.404, 7.352, 8.195], [8.251, 6.157, 5.476], [1.647, 2.975, 7.273], [6.047, 0.08, 5.909], [4.602, 7.925, 11.987], [5.942, 1.275, 8.246], [6.314, 3.938, 12.548], [10.173, 9.781, 5.65], [5.103, 0.1, 9.025], [8.738, 3.546, 5.491], [3.521, 0.401, 9.016], [0.667, 8.96, 8.215], [4.335, 6.411, 12.591], [9.41, 3.676, 11.338], [2.377, 4.591, 12.746], [4.086, 1.196, 19.289], [2.311, 4.249, 23.216], [9.308, 4.243, 23.222], [0.559, 0.108, 22.924], [0.564, 6.833, 24.317], [7.552, 7.813, 20.657], [4.349, 9.116, 18.971], [7.562, 5.358, 22.937], [7.52, 5.215, 15.569], [7.562, 0.109, 22.931], [5.814, 5.689, 24.748], [0.544, 2.83, 22.733], [4.06, 1.58, 24.317], [5.842, 1.449, 21.059], [2.309, 0.44, 24.734], [2.399, 6.626, 20.682], [5.808, 2.877, 24.701], [10.821, 3.845, 18.952], [2.319, 8.133, 24.68], [4.078, 8.082, 22.729], [0.556, 1.581, 24.316], [0.618, 6.407, 18.975], [4.069, 6.835, 24.316], [2.254, 4.768, 17.231], [9.315, 8.13, 24.694], [4.089, 6.369, 18.672], [2.315, 5.693, 24.74], [2.303, 2.879, 24.683], [5.815, 9.494, 23.212], [0.624, 7.902, 20.53], [9.311, 0.435, 24.742], [4.064, 0.109, 22.922], [5.819, 8.131, 24.692], [7.555, 2.607, 20.667], [5.78, -0.015, 19.594], [5.814, 4.244, 23.225], [9.319, 6.756, 20.71], [4.213, 2.659, 20.644], [5.819, 4.001, 20.972], [5.82, 5.198, 19.176], [5.806, 0.434, 24.74], [9.239, 1.51, 20.843], [2.344, 9.172, 20.992], [7.558, 1.581, 24.324], [7.591, 9.196, 19.159], [9.31, 9.494, 23.215], [8.452, 9.206, 13.507], [9.317, 5.687, 24.746], [4.068, 2.83, 22.736], [6.407, 6.85, 15.998], [4.066, 5.357, 22.932], [9.474, 0.106, 19.373], [9.887, 8.445, 16.358], [7.673, 3.866, 19.059], [9.271, 4.053, 21.072], [9.302, 2.878, 24.7], [7.556, 2.828, 22.739], [2.313, 9.499, 23.209], [9.343, 9.266, 21.086], [0.561, 5.355, 22.931], [4.03, 7.831, 20.521], [0.9, 1.086, 19.722], [0.402, 2.732, 20.644], [2.297, 3.697, 20.919], [0.371, 9.148, 18.966], [5.731, 6.69, 20.722], [2.287, 5.164, 19.158], [5.831, 9.221, 21.126], [0.558, 8.08, 22.731], [7.567, 6.835, 24.323], [9.318, 5.359, 19.205], [7.568, 8.079, 22.734], [9.05, 5.769, 17.154], [0.501, 9.626, 13.422], [7.288, 5.074, 11.764], [7.891, 7.956, 17.227], [7.472, 6.476, 19.025], [5.992, 4.443, 17.132], [8.119, 7.203, 12.349], [7.658, 1.253, 14.743], [6.884, 0.192, 12.228], [1.739, 0.974, 13.149], [3.98, 2.935, 16.815], [2.36, -0.121, 18.494], [4.16, 6.439, 16.206], [3.24, 0.452, 14.618], [4.817, 3.937, 11.961], [4.13, 3.857, 19.043], [10.652, 6.529, 15.655], [8.81, 6.181, 14.342], [7.57, 2.371, 17.203], [0.815, 4.308, 14.786], [8.738, 3.56, 15.756], [7.311, 9.935, 16.415], [2.221, 1.639, 17.132], [3.772, 8.965, 12.942], [9.53, -0.161, 15.312], [9.267, 0.727, 12.223], [9.096, 2.808, 13.417], [10.675, 1.698, 14.66], [0.494, 2.937, 16.629], [7.404, 1.186, 19.134]]}, "notes_on_the_results": {"known_limit": "Where our DFT code holds a lanthanide's 4f shell in the core, it uses pslibrary's PAW files with an added f projector. That projector was set by agreement with VASP, so a repeat in VASP isn't wholly independent. "}, "run_times": ["melt and quench of 2 cells with the learned potential PET-MAD, 64 runs (174 atoms): 2,109 to 6,602 s each on 4 vCPUs (AMD EPYC, Intel Xeon).", "r²SCAN relaxation in our DFT code, 126 runs (174 atoms): 210 to 1,578 s each on 16 vCPUs (AMD EPYC, Intel Xeon).", "HSE06 single point in our DFT code, 4 runs (174 atoms): 785 to 1,140 s each on 16 vCPUs (AMD EPYC, Intel Xeon)."]}